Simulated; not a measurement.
{"formula": "Pd2GaTe3", "space_group": "P-3m1", "property": "plasma frequency and Fermi velocity", "method": {"name": "r²SCAN+rVV10", "program": "The DFT code and BoltzTraP2 26.3.1", "known_error": "In our tests on 28 metals, its plasma frequencies missed the measured ones by 13% in the median and were mostly too high, most of all in the magnets Fe and FeSn, at 1.7 and 2.6 times the measured."}, "notes": ["BoltzTraP2 interpolated the bands from 619 irreducible k-points. The sums over the Fermi surface are at 300 K, without spin–orbit coupling. The plasma frequency is Drude's, unscreened. All electrons are taken to have one mean free path λ, which isn't calculated. Correlations that make electrons heavier are left out."], "values": {"plasma_frequency_eV": 3.06, "rms_fermi_velocity_1e5_m_per_s": 5.16, "resistivity_times_mean_free_path_1e-16_ohm_m2": 29.7, "lowest_plasma_frequency_eV": 2.81, "highest_plasma_frequency_eV": 3.18, "resistivity_times_mean_free_path_along_best_axis_1e-16_ohm_m2": 28.6, "resistivity_times_mean_free_path_along_worst_axis_1e-16_ohm_m2": 32.0}, "structure": {"cell": {"a": 7.942, "c": 5.177}, "sites": [["Pd", "1a", 0, 0, 0], ["Pd", "3e", 0.5, 0, 0], ["Ga", "2d", "1/3", "2/3", 0.2692], ["Te", "6i", 0.1713, 0.8287, 0.7364]], "relaxed_in": "r²SCAN+rVV10", "starting_structure": "a calculated one from the Alexandria database"}, "ground_state": {"method": "r²SCAN+rVV10", "program": "dft", "energy_above_hull_meV_per_atom": 92, "magnetic_order": "none"}, "notes_on_the_results": {"notes": ["The plasma frequency is 3.18 eV in the ab plane and 2.81 along c, with a root mean square of 3.06. On their own k-mesh, these sums have 0.32 states per eV and atom at the Fermi level.", "The resistivity times λ is 28.6 × 10⁻¹⁶ Ω m² in the ab plane and 32.0 along c, with a harmonic mean of 29.7."]}, "run_times": {"this_property": ["r²SCAN+rVV10 single point with band energies, 7 runs (12 atoms, 200 k-points): from 8 s (bands at 37 k-points) to 33 s (bands at 320 k-points) on 16 vCPUs, summing to 2.4 min.", "BoltzTraP2, band interpolation and Boltzmann transport, 4 runs (12 atoms, 4 bands): from 4 s (37 irreducible k-points) to 7 s (619 irreducible k-points) on 4 vCPUs (AMD EPYC), summing to 21 s.", "Together these used 39 vCPU-minutes."]}}